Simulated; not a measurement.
{"series": "SiBrCl2*, on the clean faces of conductors", "what_changes": "the face", "about": "These values are gathered from the members' own records, and the series may have further members that aren't given here. A pair of members is compared in the methods that have both. The methods disagree on it if two put it in opposite orders, each by more than any stated margin, and it's otherwise too close to tell if one is within that margin. Signs are counted likewise. A percentage is null where the mean size is within the margin. Agreement between methods doesn't show that they're right.", "quantities": [{"quantity": "the energy of 2 HCl(g) + SiH4(g) + HBr(g) → SiBrCl2* + 3.5 H2(g), in eV", "methods_and_checks": ["Plane-wave PAW DFT. rev-vdW-DF2 made the structures and vibrations, from starts that learned potentials proposed, and r²SCAN+rVV10, optB88-vdW and RPBE are single points on those structures. optB88-vdW is close kin to rev-vdW-DF2, so their agreement shows little, and RPBE has no dispersion, so it binds large fragments too weakly. A star marks what is adsorbed. Each fragment is alone in its cell on a clean face, where a film that grows is crowded and rough. Energies are electronic, with no zero-point energy unless they say so. Against 9 binding energies of H, O and small molecules on Ru, Rh and Ir, derived from measurements, the mean absolute error was 0.33 eV (29% of the mean size) in rev-vdW-DF2, 0.49 (43%) in r²SCAN+rVV10, 0.33 (29%) in optB88-vdW and 0.29 (25%) in RPBE. In rev-vdW-DF2, all of them were too strong. RPBE's error is mostly that of NH₃ and two alkanes, which it binds too weakly or not at all. In rev-vdW-DF2, 7 differences between them of over 0.2 eV (0.61 on average) were 25% off, and 100% had the right sign. So rev-vdW-DF2 missed our pass mark (0.2 eV and 25%, with differences under 50% off and 85% right in sign). Trends between faces are barely tested. No measured case had a halogen, a precursor or a large ligand, or was on Mo or a compound."], "members": [{"member": "C49-TiSi₂(021)", "note": "In DFT 1 of its 5 starts didn't stay whole, and the lowest of those became SiCl2* + Br*, so this minimum may be a high and short-lived one, whose energy is no guide to how strongly the face binds it.", "rev-vdW-DF2": -3.22, "r²SCAN+rVV10": -3.38, "optB88-vdW": -3.35, "RPBE": -2.11}, {"member": "C54-TiSi₂(111)", "rev-vdW-DF2": -3.3, "r²SCAN+rVV10": -3.3, "optB88-vdW": -3.38, "RPBE": -2.13}, {"member": "C54-TiSi₂(131)", "rev-vdW-DF2": -4.62, "r²SCAN+rVV10": -4.63, "optB88-vdW": -4.69, "RPBE": -3.24}, {"member": "HfSi(210)", "note": "In DFT 1 of its 4 starts didn't stay whole, and the lowest of those became SiCl2* + Br*, so this minimum may be a high and short-lived one, whose energy is no guide to how strongly the face binds it.", "rev-vdW-DF2": -4.39, "r²SCAN+rVV10": -4.41, "optB88-vdW": -4.49, "RPBE": -3.05}, {"member": "Mo₃Si(110)", "rev-vdW-DF2": -3.86, "r²SCAN+rVV10": -3.88, "optB88-vdW": -3.95, "RPBE": -2.67}, {"member": "Mo₅Si₃(110)", "rev-vdW-DF2": -3.58, "r²SCAN+rVV10": -3.64, "optB88-vdW": -3.66, "RPBE": -2.24}, {"member": "NbSi₂(10-12)", "rev-vdW-DF2": -3.42, "r²SCAN+rVV10": -3.41, "optB88-vdW": -3.47, "RPBE": -2.18}, {"member": "ScSi(010)", "note": "In DFT 2 of its 5 starts didn't stay whole, and the lowest of those became SiBrCl* + Cl*, so this minimum may be a high and short-lived one, whose energy is no guide to how strongly the face binds it.", "rev-vdW-DF2": -4.85, "r²SCAN+rVV10": -4.89, "optB88-vdW": -5.04, "RPBE": -3.68}, {"member": "TaSi₂(10-12)", "note": "In DFT 1 of its 5 starts didn't stay whole, and the lowest of those became SiCl2* + Br*, so this minimum may be a high and short-lived one, whose energy is no guide to how strongly the face binds it.", "rev-vdW-DF2": -3.39, "r²SCAN+rVV10": -3.4, "optB88-vdW": -3.45, "RPBE": -2.15}, {"member": "TiSi(210)", "rev-vdW-DF2": -4.11, "r²SCAN+rVV10": -4.08, "optB88-vdW": -4.19, "RPBE": -2.72}, {"member": "ZrSi₂(021)", "rev-vdW-DF2": -3.54, "r²SCAN+rVV10": -3.71, "optB88-vdW": -3.65, "RPBE": -2.36}, {"member": "hexagonal MoSi₂(10-11)", "rev-vdW-DF2": -3.09, "r²SCAN+rVV10": -3.16, "optB88-vdW": -3.23, "RPBE": -1.98}, {"member": "tetragonal MoSi₂(110)", "rev-vdW-DF2": -4.24, "r²SCAN+rVV10": -4.18, "optB88-vdW": -4.27, "RPBE": -2.78}, {"member": "tetragonal MoSi₂(112)", "rev-vdW-DF2": -3.54, "r²SCAN+rVV10": -3.7, "optB88-vdW": -3.69, "RPBE": -2.61}, {"member": "tetragonal WSi₂(112)", "note": "In DFT 1 of its 5 starts didn't stay whole, and the lowest of those became SiBrCl* + Cl*, so this minimum may be a high and short-lived one, whose energy is no guide to how strongly the face binds it.", "rev-vdW-DF2": -3.57, "r²SCAN+rVV10": -3.74, "optB88-vdW": -3.72, "RPBE": -2.64}], "agreement": {"margin": 0.05, "all methods but RPBE": {"on_each_member's_sign": {"agree": 15, "disagree": 0}, "on_each_pair's_order": {"agree": 95, "disagree": 1, "too_close_to_tell": 9}}, "all methods": {"on_each_member's_sign": {"agree": 15, "disagree": 0}, "on_each_pair's_order": {"agree": 91, "disagree": 1, "too_close_to_tell": 13}}, "r²SCAN+rVV10 against rev-vdW-DF2": {"on_each_member's_sign": {"agree": 15, "disagree": 0}, "on_each_pair's_order": {"agree": 95, "disagree": 1, "too_close_to_tell": 9}, "mean_difference": -0.0527, "mean_absolute_difference_as_percent_of_the_mean_size": 1.7, "mean_absolute_difference_in_changes_between_members_as_percent_of_their_mean_size": 14.2}, "optB88-vdW against rev-vdW-DF2": {"on_each_member's_sign": {"agree": 15, "disagree": 0}, "on_each_pair's_order": {"agree": 97, "disagree": 0, "too_close_to_tell": 8}, "mean_difference": -0.101, "mean_absolute_difference_as_percent_of_the_mean_size": 2.7, "mean_absolute_difference_in_changes_between_members_as_percent_of_their_mean_size": 8.3}, "RPBE against rev-vdW-DF2": {"on_each_member's_sign": {"agree": 15, "disagree": 0}, "on_each_pair's_order": {"agree": 92, "disagree": 0, "too_close_to_tell": 13}, "mean_difference": 1.21, "mean_absolute_difference_as_percent_of_the_mean_size": 32.1, "mean_absolute_difference_in_changes_between_members_as_percent_of_their_mean_size": 29.2}}}]}